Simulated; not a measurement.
{"material": "amorphous SiO₂/largely crystalline HfO₂ with an oxide layer of 50% Al and 50% Na", "family": "dipole layers between amorphous silica and largely crystalline hafnia", "design": {"dopant": "Na", "codopant": "Al", "share": 50}, "added_cations_1e14_per_cm2": {"Al": 3.63, "Na": 3.63}, "method": "Learned potentials made this structure. NEP89 quenched the two films, and PET-MAD relaxed them, and then, with every mass set to 25 u, melted the middle of the stack at 5000 K, held it at 3200 K for 4.5 ps, cooled it to 1400 K in 9 ps and then to 100 K, and relaxed it. r²SCAN at 500 eV (PAW, Γ point, dipole correction) then relaxed it for up to 12 steps, towards 0.12 eV/Å. Atoms tagged 0 stayed where the potentials put them, and those tagged 2 moved as one body. The undoped stacks' and crystalline oxides' values were calculated beforehand in the DFT code, with the same PAW files. A threshold shift is the vacuum step of a blank, which is the same stack with a layer of HfO₂, less this stack's.", "check_against_measurements": "This method missed its check: for six elements, differences between mean shifts were 0.32 V off, where 0.25 was allowed and predicting no change gives 0.44. That supports a large change's direction, and not its size. The other quantities are unchecked. Measured with Al alone, in other stacks: +40 mV for each 10¹⁴/cm² (Suarez-Segovia et al., IEEE Electron Device Letters), and +0.12 V for 0.56 nm of its oxide (Zheng et al., IEEE Transactions on Electron Devices, 2022). No measured shift was compared for Na.", "limits": "There is no silicon channel, gate metal or fixed charge, and the layer was put at the interface by hand. The potentials have no explicit long-range electrostatics. PET-MAD's energies favour large dipoles more than r²SCAN's do, so it probably exaggerates differences between layers. The slab's free faces can set its gap. The melt's height is fixed by an assumed volume for each oxide, which the added thickness mostly repeats.", "note": "This is one small glass. Its step scatters from glass to glass by 0.6 to 1.2 V, depending on the layer, so only the mean of many is a prediction. A state's shares are as the DFT code divides it among the atoms, and another division would give other shares.", "zero_of_the_shifts": "The blank only adds HfO₂ to HfO₂, which should shift nothing, yet its vacuum step lies 0.26 ± 0.05 V from that of the stack with no layer, for an unknown cause. So the zero of these shifts is unsure by about that much, and those from the blank were mostly more negative than the measured ones.", "threshold_shift_of_all_cells_V": {"mean": -0.811, "standard_error": 0.077, "cells": 125, "mean_from_the_stack_with_no_layer": -0.545}, "r2SCAN": {"vacuum_step_hafnia_less_silica_eV": 0.679, "slab_gap_eV": 3.432, "highest_filled_state_shares": {"O": 0.95, "Si": 0.0, "Hf": 0.05, "Na": 0.0, "Al": 0.0}, "lowest_empty_state_shares": {"O": 0.69, "Si": 0.25, "Hf": 0.01, "Na": 0.05, "Al": 0.01}, "threshold_shift_V": -2.25, "largest_force_left_eV_per_angstrom": 0.19, "dopants": {"Al": {"effective_coordination_number": 3.95, "oxygen_bond_angstrom": 1.784, "share_of_its_oxygens_on_Si": 0.21, "share_of_its_oxygens_on_Hf": 0.71}, "Na": {"effective_coordination_number": 3.78, "oxygen_bond_angstrom": 2.334, "share_of_its_oxygens_on_Si": 0.69, "share_of_its_oxygens_on_Hf": 0.56}}, "Si_O_Si_bridges": 44, "oxygens_on_one_Si": 8, "O_O_bonds": 0}, "structure_from_the_learned_potentials": {"cell_angstrom": [10.5, 10.5, 28.0], "elements": "O Si Si O O Si Si O O Si O O O O O O Si Si O O O O O Si O O O O O Si O O Si Si Si O O O O O Si O Si O O Si O Si O O O O O O Si Si Si O Si O Si O O O O O Si Si Si O O O O O O O Hf O O Hf Hf O Hf O Hf O O Hf O O O Hf O O Hf O Hf O O Hf O O O O Hf O O O Hf Hf O O O Hf O Hf O Hf O O O Hf O Hf O Hf O O O Hf O O Hf O O Hf O Hf O O O Hf O O O O Na Na O O Al O Na O Al O Al O Na Al", "tags": "0111011010010010000011001111000001011000110100110100011000110100110110001221211212112121121222211112112222122112222121112112211212111221221121221111111111111111", "positions_angstrom": [[3.617, 1.126, 7.28], [0.816, 0.148, 11.385], [0.007, 4.198, 11.569], [8.258, 1.148, 10.179], [2.63, 7.328, 5.454], [6.607, 5.681, 11.685], [2.422, 2.388, 11.282], [6.095, 4.151, 5.691], [6.497, 6.906, 12.723], [1.507, 3.139, 6.076], [9.418, 0.23, 5.908], [1.893, 7.925, 9.938], [2.141, 4.634, 5.837], [0.182, 6.115, 5.899], [6.453, 2.995, 10.012], [10.441, 2.784, 5.744], [6.279, 2.517, 5.881], [1.749, 6.162, 6.23], [7.219, 9.412, 6.759], [8.988, 1.961, 7.83], [0.303, 0.71, 9.924], [0.498, 4.735, 13.018], [2.459, 2.173, 5.18], [8.832, 9.543, 6.86], [6.235, 4.375, 12.506], [4.32, 8.473, 10.879], [9.4, 7.892, 10.818], [2.073, 9.635, 11.669], [9.32, 8.074, 6.464], [2.61, 7.685, 8.549], [4.846, 8.746, 6.22], [6.202, 2.205, 7.48], [6.778, 5.261, 6.681], [7.167, 7.697, 13.964], [9.443, 6.507, 6.835], [1.355, 3.538, 10.859], [9.115, 3.319, 11.356], [1.699, 2.822, 7.671], [9.465, 6.393, 8.467], [7.808, 2.2, 5.429], [9.663, 8.436, 12.358], [5.552, 6.134, 10.529], [3.26, 8.761, 5.997], [0.008, 5.509, 10.59], [5.09, 1.649, 5.164], [9.194, 1.832, 6.206], [2.887, 1.738, 9.832], [2.74, 8.216, 11.327], [9.324, 9.931, 8.359], [7.978, 5.737, 10.78], [3.969, 6.852, 8.863], [2.619, 8.9, 7.475], [6.53, 4.688, 8.181], [10.077, 10.012, 12.182], [7.693, 2.445, 11.007], [3.077, 2.262, 8.307], [6.088, 8.315, 7.127], [6.265, 6.781, 6.636], [9.277, 6.432, 10.103], [3.697, 2.852, 12.091], [3.602, 1.123, 5.649], [7.0, 1.87, 12.334], [8.343, 5.433, 6.336], [1.749, 6.509, 7.837], [8.322, 8.584, 13.232], [0.19, 7.575, 13.187], [5.746, 3.326, 8.558], [9.385, 0.877, 9.068], [5.095, 7.486, 9.829], [5.972, 8.356, 8.759], [3.092, 10.142, 5.147], [4.138, 3.494, 8.408], [4.839, 3.32, 15.07], [0.241, 8.042, 20.83], [0.29, 9.793, 22.785], [1.052, 0.565, 17.048], [1.656, 9.792, 21.31], [1.807, 4.745, 17.254], [1.384, 9.748, 19.237], [6.904, 2.785, 21.328], [10.444, 7.982, 18.685], [5.493, 1.04, 20.84], [5.178, 1.209, 18.506], [6.124, 8.828, 14.361], [9.496, 4.536, 22.42], [3.469, 8.899, 15.89], [8.348, 9.789, 22.85], [0.5, 4.495, 18.775], [4.37, 3.028, 17.919], [8.016, 4.535, 21.041], [6.699, 2.687, 19.098], [6.904, 6.286, 21.328], [3.091, 9.79, 22.844], [8.35, 6.289, 22.85], [1.655, 2.791, 21.307], [8.871, 8.024, 17.164], [5.34, 8.175, 18.741], [4.526, 5.674, 17.206], [6.418, 6.389, 19.142], [6.908, 9.787, 21.324], [3.753, 0.925, 16.67], [1.196, 8.073, 17.123], [5.534, 2.785, 22.8], [5.489, 4.535, 20.842], [1.654, 6.292, 21.31], [2.77, 8.042, 21.026], [6.163, 8.654, 16.992], [8.019, 8.037, 21.036], [9.494, 8.038, 22.42], [5.643, 4.624, 18.462], [3.482, 7.812, 18.34], [5.49, 8.031, 20.841], [8.349, 2.785, 22.853], [9.496, 1.038, 22.419], [5.535, 6.284, 22.801], [5.083, 10.02, 15.601], [0.239, 4.54, 20.828], [2.54, 9.757, 17.531], [2.092, 2.964, 15.4], [7.329, 4.345, 17.242], [0.292, 2.791, 22.785], [5.279, 2.615, 13.289], [6.704, 9.806, 19.228], [4.237, 4.539, 22.422], [5.534, 9.788, 22.791], [2.626, 6.572, 17.072], [1.482, 6.35, 19.184], [2.773, 1.039, 21.024], [9.417, 9.783, 18.928], [4.238, 8.038, 22.422], [1.429, 2.689, 19.224], [1.992, 5.957, 14.993], [0.039, 1.082, 18.648], [2.769, 4.544, 21.026], [0.29, 6.289, 22.786], [7.869, 9.798, 17.597], [0.244, 1.045, 20.828], [4.239, 1.038, 22.42], [5.023, 0.762, 13.989], [9.548, 3.095, 18.624], [8.021, 1.038, 21.033], [8.608, 5.967, 16.716], [3.092, 2.79, 22.837], [3.092, 6.292, 22.841], [6.3, 0.699, 16.932], [10.001, 4.849, 15.952], [6.539, 10.166, 12.53], [1.317, 0.979, 14.802], [7.555, 6.618, 15.086], [2.611, 6.935, 12.266], [1.357, 6.318, 13.382], [4.156, 10.061, 18.822], [5.417, 5.498, 15.046], [8.728, 1.182, 17.376], [8.03, 2.751, 17.882], [1.447, 1.423, 12.179], [1.197, 4.439, 15.582], [9.55, 6.021, 18.522], [2.32, 5.238, 9.803], [3.632, 2.687, 16.237]]}, "structure_after_r2SCAN": {"cell_angstrom": [10.5, 10.5, 28.0], "elements": "O Si Si O O Si Si O O Si O O O O O O Si Si O O O O O Si O O O O O Si O O Si Si Si O O O O O Si O Si O O Si O Si O O O O O O Si Si Si O Si O Si O O O O O Si Si Si O O O O O O O Hf O O Hf Hf O Hf O Hf O O Hf O O O Hf O O Hf O Hf O O Hf O O O O Hf O O O Hf Hf O O O Hf O Hf O Hf O O O Hf O Hf O Hf O O O Hf O O Hf O O Hf O Hf O O O Hf O O O O Na Na O O Al O Na O Al O Al O Na Al", "tags": "0111011010010010000011001111000001011000110100110100011000110100110110001221211212112121121222211112112222122112222121112112211212111221221121221111111111111111", "positions_angstrom": [[3.617, 1.126, 7.28], [0.864, 0.282, 11.297], [0.017, 4.341, 11.491], [8.281, 1.189, 10.187], [2.63, 7.328, 5.454], [6.658, 5.836, 11.571], [2.398, 2.566, 11.185], [6.095, 4.151, 5.691], [6.726, 7.281, 12.254], [1.507, 3.139, 6.076], [9.418, 0.23, 5.908], [1.886, 8.089, 9.891], [2.141, 4.634, 5.837], [0.182, 6.115, 5.899], [6.452, 3.011, 10.01], [10.441, 2.784, 5.744], [6.279, 2.517, 5.881], [1.749, 6.162, 6.23], [7.219, 9.412, 6.759], [8.988, 1.961, 7.83], [0.349, 0.803, 9.822], [0.48, 4.838, 12.976], [2.459, 2.173, 5.18], [8.832, 9.543, 6.86], [6.242, 4.665, 12.541], [4.326, 8.56, 10.824], [9.174, 8.039, 10.751], [2.127, 9.798, 11.626], [9.32, 8.074, 6.464], [2.61, 7.685, 8.549], [4.846, 8.746, 6.22], [6.202, 2.205, 7.48], [6.778, 5.261, 6.681], [7.01, 8.024, 13.68], [9.443, 6.507, 6.835], [1.347, 3.716, 10.732], [9.161, 3.418, 11.258], [1.699, 2.822, 7.671], [9.465, 6.393, 8.467], [7.808, 2.2, 5.429], [9.532, 8.652, 12.256], [5.459, 6.122, 10.498], [3.26, 8.761, 5.997], [-0.022, 5.746, 10.686], [5.09, 1.649, 5.164], [9.194, 1.832, 6.206], [2.884, 1.752, 9.829], [2.736, 8.364, 11.264], [9.324, 9.931, 8.359], [7.931, 5.728, 10.564], [3.969, 6.852, 8.863], [2.619, 8.9, 7.475], [6.53, 4.688, 8.181], [10.097, 10.168, 12.042], [7.751, 2.527, 10.987], [3.077, 2.262, 8.307], [6.088, 8.315, 7.127], [6.265, 6.781, 6.636], [9.236, 6.551, 10.075], [3.675, 3.236, 11.852], [3.602, 1.123, 5.649], [7.042, 2.073, 12.337], [8.343, 5.433, 6.336], [1.749, 6.509, 7.837], [8.284, 8.96, 13.234], [0.07, 7.718, 12.979], [5.746, 3.326, 8.558], [9.389, 0.892, 9.056], [5.081, 7.521, 9.819], [5.972, 8.356, 8.759], [3.092, 10.142, 5.147], [4.138, 3.494, 8.408], [4.679, 3.535, 14.84], [-0.003, 8.337, 20.35], [0.046, 10.088, 22.305], [0.815, 0.843, 16.605], [1.412, 10.086, 20.83], [1.625, 4.828, 16.878], [1.118, 10.019, 18.765], [6.66, 3.079, 20.848], [10.19, 8.325, 18.224], [5.249, 1.334, 20.36], [4.95, 1.462, 18.088], [5.804, 9.044, 13.854], [9.252, 4.83, 21.94], [3.166, 9.313, 15.338], [8.104, 10.084, 22.37], [0.204, 4.747, 18.294], [4.105, 3.294, 17.602], [7.772, 4.829, 20.562], [6.474, 2.955, 18.635], [6.66, 6.58, 20.848], [2.847, 10.084, 22.364], [8.106, 6.584, 22.37], [1.411, 3.085, 20.827], [8.626, 8.321, 16.713], [5.123, 8.463, 18.269], [4.256, 5.912, 16.866], [6.223, 6.681, 18.651], [6.664, 10.081, 20.844], [3.533, 1.216, 16.288], [0.965, 8.333, 16.68], [5.29, 3.08, 22.321], [5.245, 4.829, 20.362], [1.41, 6.586, 20.83], [2.526, 8.336, 20.546], [5.916, 8.957, 16.496], [7.775, 8.331, 20.557], [9.25, 8.332, 21.94], [5.404, 4.879, 18.086], [3.276, 8.135, 17.824], [5.246, 8.325, 20.361], [8.105, 3.079, 22.374], [9.253, 1.333, 21.939], [5.291, 6.578, 22.321], [4.834, 10.294, 15.166], [-0.005, 4.835, 20.348], [2.31, 10.021, 17.085], [1.915, 3.193, 14.946], [7.067, 4.624, 16.793], [0.048, 3.085, 22.306], [5.227, 2.862, 13.123], [6.461, 10.11, 18.735], [3.994, 4.833, 21.942], [5.29, 10.082, 22.311], [2.329, 6.745, 16.801], [1.268, 6.602, 18.676], [2.529, 1.334, 20.544], [9.148, 10.103, 18.462], [3.994, 8.332, 21.942], [1.148, 2.963, 18.756], [1.844, 6.182, 14.775], [-0.212, 1.388, 18.178], [2.525, 4.838, 20.546], [0.046, 6.584, 22.306], [7.642, 10.118, 17.112], [-0.0, 1.339, 20.348], [3.995, 1.332, 21.941], [4.767, 1.006, 13.521], [9.254, 3.367, 18.177], [7.777, 1.332, 20.554], [8.358, 6.25, 16.398], [2.848, 3.085, 22.357], [2.848, 6.587, 22.361], [6.067, 0.998, 16.466], [9.811, 5.124, 15.704], [6.241, 10.405, 12.107], [1.241, 1.16, 14.453], [7.264, 6.88, 14.763], [2.604, 7.051, 12.165], [1.251, 6.51, 13.194], [3.921, 10.324, 18.389], [5.269, 5.704, 14.836], [8.502, 1.482, 16.857], [7.763, 3.021, 17.388], [1.457, 1.586, 12.084], [0.977, 4.629, 15.192], [9.29, 6.358, 18.166], [3.302, 5.239, 10.672], [3.359, 2.979, 15.944]]}, "run_times": ["melt and quench of 2 cells with the learned potential PET-MAD, 64 runs (160 atoms): 2,497 to 6,176 s each on 4 vCPUs (AMD EPYC, Intel Xeon).", "r²SCAN relaxation, 125 runs (160 atoms): 102 to 936 s each on 16 vCPUs (AMD EPYC, Intel Xeon).", "HSE06 single point, 4 runs (160 atoms): 386 to 855 s each on 16 vCPUs (AMD EPYC, Intel Xeon)."]}